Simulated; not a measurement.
{"formula": "BiICl2", "space_group": "C2/m", "property": "band gap", "method": {"name": "HSE06, without phonons or spin–orbit coupling, but for the values that name the coupling", "program": "dft", "known_error": "In our tests on 56 compounds of Tl, Pb or Bi, HSE06 without spin–orbit coupling missed the measured gap by 0.5 eV on average, and was usually too wide."}, "notes": ["The change that spin–orbit coupling makes to the gap is from HSE06 made self-consistent with it.", "In our tests on 16 gaps under 4 eV, HSE06 with the coupling was 0.2 eV narrower than measured on average, and it can be 1 eV narrower in an ionic crystal.", "Coordinates of k are in the reciprocal axes of the conventional cell."], "values": {"band_gap_eV": 3.35, "gap_type": "indirect", "valence_top_at": "zone-boundary point k = (0, 1, 0)", "conduction_bottom_at": "zone-boundary point k = (0, 0, 0.5)", "least_direct_gap_eV": 3.41, "least_direct_gap_at": "zone-boundary point k = (0, 0, 0.5)", "band_gap_with_spin_orbit_eV": 2.26, "least_direct_gap_with_spin_orbit_eV": 2.35}, "structure": {"cell": {"a": 6.782, "b": 13.076, "c": 6.478, "beta": 101.18}, "sites": [["Bi", "4g", 0, 0.1644, 0], ["I", "4i", 0.229, 0, 0.2879], ["Cl", "8j", 0.2154, 0.3156, 0.2414]], "relaxed_in": "r²SCAN+rVV10", "starting_structure": "a calculated one, made by putting other elements into a structure from the Materials Project or the Crystallography Open Database and relaxing it with the learned potential PET-OMat"}, "ground_state": {"method": "r²SCAN+rVV10", "program": "dft", "energy_above_hull_meV_per_atom": 24, "band_gap_eV": 2.93, "band_gap_with_spin_orbit_eV": 1.89, "magnetic_order": "none"}, "run_times": {"this_property": ["HSE06 single point with band energies, 2 runs (8 atoms): 9 s (36 k-points, bands at 5 k-points) and 10 s (20 k-points, bands at 1 k-point) on 16 vCPUs.", "HSE06+SOC single point with band energies (8 atoms, 20 k-points, bands at 1 k-point): 51 s on 16 vCPUs (AMD EPYC).", "Together these used 19 vCPU-minutes."]}}